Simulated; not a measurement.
{"material": "Ru₂Si on GaSb(110)", "family": "semiconductors under one contact", "design": {"semiconductor": "GaSb", "face": "(110)", "contact": "Ru2Si"}, "name": "Ru₂Si on GaSb(110)", "semiconductor": "GaSb", "semiconductor_face": "(110)", "contact": "Ru2Si", "contact_structure": "Co₂Si type", "contact_space_group": "Pnma", "spin": "none, so any magnetic order is left out", "terminating_element": null, "segregated_element": null, "method": "Periodic cells of alternating semiconductor and contact, each with two interfaces and its own orientation of the contact, which takes the strain. The learned potential PET-MAD chose each cell's endings and arrangement. Our DFT code then relaxed all but the semiconductor's middle in r²SCAN (PAW, 480 eV). A barrier joins r²SCAN's Fermi level to the bulk's HSE06 band edges through the electrostatic potential in that middle, with spin–orbit coupling in the valence edge. It and the interface energy are means of the cell's two interfaces. The interface energy is against the bulk semiconductor and the strained contact, whose strain energy is the learned potential's, at the chemical potentials given, which are in the middle of any range that is left free, and against the pure element for any added atoms. That with no reservoir has each cell at the potentials that favour it least, of those that the two crystals allow. A relaxation has settled once its forces are under 0.12 eV/Å and the next step promises under 0.03 eV, or once they are under 0.35 eV/Å and two steps have gained under 0.03 eV.", "check_against_measurements": {"summary": "The calculated electron barriers were compared with 84 published values, for cleanly laid metals and a few silicides on 16 semiconductors, and their difference between two semiconductors under one contact was 0.42 eV off (root mean square), or 0.38 eV without two partly finished cases. Diamond, SiC, GaN and ZnO were then set aside, as their barriers had been 0.6 to 1.2 eV off in separate checks of changing the contact, and on the other eleven it was 0.30 eV off, against 0.58 eV for predicting none, with barriers that were 0.16 eV too low on average, and nearly 0.4 eV on ZnS, ZnTe and CdTe. The difference between two contacts on one III–V crystal was worse than predicting none, and so was that between two nitrides or other such compounds on Si or Ge. On Ge, counting a later comparison, six of the seven contacts that were calculated under 0.35 eV measure 0.49 to 0.60. The ordered alloys, InAs, GaSb, AlSb, AlP, BP, BAs, BeTe, CdSe, the polar faces of CdS, compound contacts on any of these but Si and Ge, hole barriers, interface energies and the effect of changing the face are unchecked.", "properties": {"electron barrier": {"bar": "missed, with an error in a change of 0.42 eV, against a bar of 0.40 and 1.50 for predicting no change, once two partly finished cases are counted", "least_change_taken_as_resolved": "0.45 eV"}}, "failed": {"a barrier's change between two contacts on one III–V crystal": "an error in a change of 0.22 eV, against a bar of 0.40 and 0.17 for predicting no change", "a barrier's change between two nitrides or other such compounds on Si or Ge": "an error in a change of 0.36 eV, against a bar of 0.40 and 0.26 for predicting no change"}}, "notes": ["every interface is clean and at 0 K; the search lets the outer 3 to 4 Å of each crystal mix, which for a reactive metal can take up most or all of the contact, as that may be only 11 Å thick", "the search is short and can miss the lowest arrangement, and the barriers have no image lowering or band bending", "the k-mesh is shifted to leave out the zone's centre, so states at a band's very edge aren't sampled; a negative barrier means that the Fermi level lies in the band, and its size is rough", "VASP supplied the band edges' small steps from the k-mesh to the true extrema, and the spin–orbit shift"], "caution": "Some of these results are doubtful; see the notes after them.", "electron_barrier_eV": 0.23, "hole_barrier_eV": 0.31, "hse06_band_gap_eV": 0.54, "interface_energy_J_per_m2": 1.01, "interface_energy_with_no_reservoir_J_per_m2": 1.09, "values_are": "means over the cells", "cells_without_a_result": 0, "barrier_standard_error_eV": 0.12, "barrier_standard_error_is": "from these cells' scatter", "chemical_potentials_against_the_elements_eV": {"Ga": -0.23, "Sb": -0.23, "Ru": -0.3, "Si": -0.6}, "cells": [{"contact_face": "(010)", "contact_strains_percent": [1.6, 0.9], "area_angstrom2": 79.8, "formula": "Ga36Ru56Sb36Si28", "electron_barrier_eV": 0.1, "hole_barrier_eV": 0.43, "interface_energy_J_per_m2": 0.99, "k_mesh": [4, 4, 1], "largest_force_eV_per_angstrom": 0.085, "relaxation_settled": true, "thickest_mixed_layer_angstrom": 0.0, "contact_atoms": 84, "contact_atoms_over_3.6_angstrom_from_the_semiconductors": 60, "structure_from_the_learned_potential": {"lattice_angstrom": [[4.336, 6.132, 0.0], [-8.672, 6.132, 0.0], [2.163, -0.005, 40.141]], "species": ["Ru", "Ru", "Ru", "Ru", "Ru", "Si", "Ru", "Si", "Ru", "Si", "Ru", "Si", "Si", "Si", "Si", "Ru", "Si", "Ru", "Ru", "Ru", "Ru", "Ru", "Ru", "Ru", "Ga", "Sb", "Ga", "Ga", "Sb", "Sb", "Sb", "Sb", "Sb", "Ga", "Ga", "Ga", "Ga", "Sb", "Ga", "Ga", "Sb", "Sb", "Sb", "Sb", "Sb", "Ga", "Ga", "Ga", "Sb", "Sb", "Sb", "Ga", "Ga", "Ga", "Sb", "Sb", "Sb", "Ga", "Ga", "Ga", "Sb", "Sb", "Sb", "Ga", "Ga", "Ga", "Sb", "Sb", "Sb", "Ga", "Ga", "Ga", "Sb", "Sb", "Sb", "Ga", "Ga", "Ga", "Sb", "Sb", "Ga", "Ga", "Sb", "Ga", "Ga", "Ga", "Ga", "Sb", "Sb", "Sb", "Sb", "Sb", "Ga", "Ga", "Sb", "Ga", "Ru", "Ru", "Ru", "Ru", "Ru", "Ru", "Ru", "Ru", "Si", "Si", "Si", "Si", "Si", "Si", "Ru", "Si", "Si", "Ru", "Ru", "Ru", "Ru", "Ru", "Ru", "Ru", "Si", "Si", "Ru", "Ru", "Ru", "Ru", "Si", "Si", "Ru", "Ru", "Ru", "Ru", "Ru", "Ru", "Si", "Si", "Ru", "Ru", "Ru", "Ru", "Ru", "Ru", "Si", "Si", "Si", "Si", "Ru", "Ru", "Ru", "Ru", "Si", "Si", "Ru", "Ru", "Ru", "Ru"], "cartesian_positions_angstrom": [[-4.553, 9.104, -16.302], [2.185, 4.836, -16.234], [0.721, 8.482, -16.116], [-4.343, 6.239, -16.1], [0.204, 2.797, -16.066], [-1.543, 1.174, -16.12], [-2.077, 7.98, -16.014], [-2.605, 4.624, -16.03], [-3.782, 11.93, -16.073], [-6.483, 7.614, -16.087], [-0.344, 5.764, -16.0], [-1.779, 10.532, -15.992], [-0.508, 7.506, -14.23], [-4.202, 7.693, -14.229], [3.491, 5.131, -14.237], [-6.299, 9.079, -14.193], [0.484, 4.392, -14.214], [-4.76, 3.802, -14.185], [1.639, 6.644, -14.139], [-1.747, 3.352, -14.14], [-3.301, 9.885, -14.084], [-6.182, 6.253, -13.913], [-2.443, 6.157, -13.896], [0.013, 1.296, -13.717], [-4.306, 5.45, -12.365], [-2.017, 8.493, -12.337], [-3.655, 11.515, -12.232], [-1.205, 4.907, -12.227], [-1.958, 1.78, -12.038], [-6.732, 7.924, -11.963], [-0.036, 4.653, -9.826], [-4.294, 4.633, -9.79], [-4.281, 10.737, -9.773], [-2.106, 9.218, -9.708], [2.16, 3.14, -9.683], [-2.152, 3.047, -9.65], [-4.33, 6.13, -7.595], [-2.168, 7.652, -7.599], [-4.318, 12.264, -7.589], [-0.024, 6.132, -7.589], [-6.499, 7.668, -7.584], [2.164, 7.614, -7.555], [-4.336, 4.599, -5.42], [-4.336, 10.731, -5.42], [0.0, 4.599, -5.42], [-2.168, 9.198, -5.42], [-6.504, 9.198, -5.42], [-2.168, 3.066, -5.42], [-2.168, 7.665, -3.252], [-6.504, 7.665, -3.252], [-2.168, 1.533, -3.252], [-4.336, 6.132, -3.252], [-4.336, 12.264, -3.252], [0.0, 6.132, -3.252], [-4.336, 4.599, -1.084], [-4.336, 10.731, -1.084], [0.0, 4.599, -1.084], [-2.168, 9.198, -1.084], [-6.504, 9.198, -1.084], [-2.168, 3.066, -1.084], [-2.168, 7.665, 1.084], [-6.504, 7.665, 1.084], [-2.168, 1.533, 1.084], [-4.336, 6.132, 1.084], [4.336, 6.132, 1.084], [0.0, 6.132, 1.084], [-4.336, 4.599, 3.252], [-4.336, 10.731, 3.252], [0.0, 4.599, 3.252], [-2.168, 9.198, 3.252], [-6.504, 9.198, 3.252], [-2.168, 3.066, 3.252], [-2.168, 7.665, 5.42], [-6.504, 7.665, 5.42], [-2.168, 1.533, 5.42], [-4.336, 6.132, 5.42], [4.336, 6.132, 5.42], [0.0, 6.132, 5.42], [-4.348, 4.544, 7.553], [-0.003, 4.598, 7.581], [-2.201, 9.194, 7.591], [-2.158, 3.062, 7.59], [-4.342, 10.717, 7.598], [-6.505, 9.196, 7.595], [-4.325, 6.104, 9.651], [-0.014, 6.2, 9.68], [-8.612, 6.151, 9.706], [-2.118, 1.532, 9.773], [-6.465, 7.696, 9.789], [-2.21, 7.712, 9.827], [-0.243, 4.855, 11.963], [-4.139, 4.825, 12.034], [-3.402, 7.95, 12.218], [-1.496, 2.309, 12.231], [-4.182, 11.553, 12.333], [-6.487, 8.514, 12.364], [-2.166, 4.358, 13.719], [-4.616, 9.214, 13.897], [0.317, 3.188, 13.911], [3.2, 6.81, 14.081], [-3.94, 6.399, 14.136], [-4.874, 3.559, 14.139], [-6.933, 6.865, 14.181], [0.196, 6.02, 14.188], [-1.712, 7.449, 14.209], [1.331, 8.197, 14.245], [2.295, 4.62, 14.221], [-2.681, 10.567, 14.227], [0.388, 1.324, 15.992], [0.011, 4.552, 16.081], [-2.512, 8.829, 16.004], [-4.776, 7.688, 16.029], [-3.71, 4.235, 16.112], [-4.248, 11.04, 16.014], [-1.609, 2.722, 16.077], [-1.971, 5.872, 16.065], [2.156, 3.172, 16.099], [-5.784, 5.409, 16.108], [0.017, 7.897, 16.238], [1.948, 6.029, 16.294], [-1.976, 7.55, 18.039], [2.459, 4.533, 18.098], [-2.295, 4.235, 18.239], [-6.593, 7.348, 18.032], [-0.136, 5.945, 18.151], [-4.397, 9.055, 18.024], [1.538, 7.885, 18.122], [-2.856, 11.041, 18.036], [-5.074, 3.624, 18.083], [-0.609, 0.646, 18.08], [-4.089, 6.254, 18.045], [0.241, 3.216, 18.168], [1.9, 5.904, 20.067], [-2.438, 8.968, 20.071], [-3.743, 4.296, 20.088], [0.59, 1.234, 20.049], [-1.548, 2.389, 20.124], [-5.883, 5.45, 20.018], [0.065, 7.927, 20.094], [-4.268, 10.993, 20.05], [-2.093, 6.22, 20.089], [-6.429, 9.288, 20.053], [-0.276, 4.558, 20.151], [-4.618, 7.621, 19.99], [-1.876, 7.597, 22.042], [2.363, 4.484, 22.103], [-2.257, 4.281, 22.105], [-6.631, 7.3, 21.895], [-0.06, 5.987, 22.118], [-4.47, 9.009, 21.988], [1.478, 7.973, 22.105], [-2.8, 10.954, 22.024], [-4.942, 3.714, 22.061], [-0.74, 0.555, 22.056], [-4.094, 6.278, 21.975], [0.249, 3.188, 22.099]]}, "structure_relaxed_in_r2scan": {"lattice_angstrom": [[4.336, 6.132, 0.0], [-8.672, 6.132, 0.0], [2.159, -0.024, 40.115]], "species": ["Ru", "Ru", "Ru", "Ru", "Ru", "Si", "Ru", "Si", "Ru", "Si", "Ru", "Si", "Si", "Si", "Si", "Ru", "Si", "Ru", "Ru", "Ru", "Ru", "Ru", "Ru", "Ru", "Ga", "Sb", "Ga", "Ga", "Sb", "Sb", "Sb", "Sb", "Sb", "Ga", "Ga", "Ga", "Ga", "Sb", "Ga", "Ga", "Sb", "Sb", "Sb", "Sb", "Sb", "Ga", "Ga", "Ga", "Sb", "Sb", "Sb", "Ga", "Ga", "Ga", "Sb", "Sb", "Sb", "Ga", "Ga", "Ga", "Sb", "Sb", "Sb", "Ga", "Ga", "Ga", "Sb", "Sb", "Sb", "Ga", "Ga", "Ga", "Sb", "Sb", "Sb", "Ga", "Ga", "Ga", "Sb", "Sb", "Ga", "Ga", "Sb", "Ga", "Ga", "Ga", "Ga", "Sb", "Sb", "Sb", "Sb", "Sb", "Ga", "Ga", "Sb", "Ga", "Ru", "Ru", "Ru", "Ru", "Ru", "Ru", "Ru", "Ru", "Si", "Si", "Si", "Si", "Si", "Si", "Ru", "Si", "Si", "Ru", "Ru", "Ru", "Ru", "Ru", "Ru", "Ru", "Si", "Si", "Ru", "Ru", "Ru", "Ru", "Si", "Si", "Ru", "Ru", "Ru", "Ru", "Ru", "Ru", "Si", "Si", "Ru", "Ru", "Ru", "Ru", "Ru", "Ru", "Si", "Si", "Si", "Si", "Ru", "Ru", "Ru", "Ru", "Si", "Si", "Ru", "Ru", "Ru", "Ru"], "cartesian_positions_angstrom": [[-4.516, 9.132, -16.251], [2.256, 4.865, -16.239], [0.757, 8.484, -16.076], [-4.367, 6.3, -16.105], [0.214, 2.859, -16.047], [-1.493, 1.184, -16.065], [-2.037, 8.014, -16.022], [-2.632, 4.662, -15.996], [-3.696, 11.918, -16.077], [-6.474, 7.699, -16.07], [-0.318, 5.784, -16.019], [-1.742, 10.537, -15.98], [-0.485, 7.492, -14.231], [-4.244, 7.735, -14.207], [3.595, 5.196, -14.243], [-6.314, 9.209, -14.147], [0.38, 4.374, -14.224], [-4.776, 3.765, -14.138], [1.63, 6.546, -14.124], [-1.823, 3.338, -14.11], [-3.274, 9.882, -14.052], [-6.182, 6.332, -13.92], [-2.458, 6.207, -13.907], [-0.008, 1.338, -13.695], [-4.319, 5.443, -12.38], [-1.992, 8.478, -12.316], [-3.604, 11.537, -12.222], [-1.263, 4.912, -12.244], [-2.014, 1.761, -12.027], [-6.769, 7.977, -11.961], [-0.069, 4.632, -9.837], [-4.295, 4.635, -9.792], [-4.282, 10.734, -9.781], [-2.102, 9.211, -9.688], [2.148, 3.143, -9.667], [-2.168, 3.019, -9.63], [-4.335, 6.127, -7.6], [-2.166, 7.648, -7.577], [-4.32, 12.256, -7.596], [-0.037, 6.107, -7.604], [-6.501, 7.669, -7.567], [2.151, 7.596, -7.534], [-4.336, 4.599, -5.42], [-4.336, 10.731, -5.42], [0.0, 4.599, -5.42], [-2.168, 9.198, -5.42], [-6.504, 9.198, -5.42], [-2.168, 3.066, -5.42], [-2.168, 7.665, -3.252], [-6.504, 7.665, -3.252], [-2.168, 1.533, -3.252], [-4.336, 6.132, -3.252], [-4.336, 12.264, -3.252], [0.0, 6.132, -3.252], [-4.336, 4.599, -1.084], [-4.336, 10.731, -1.084], [0.0, 4.599, -1.084], [-2.168, 9.198, -1.084], [-6.504, 9.198, -1.084], [-2.168, 3.066, -1.084], [-2.168, 7.665, 1.084], [-6.504, 7.665, 1.084], [-2.168, 1.533, 1.084], [-4.336, 6.132, 1.084], [4.336, 6.132, 1.084], [0.0, 6.132, 1.084], [-4.336, 4.599, 3.252], [-4.336, 10.731, 3.252], [0.0, 4.599, 3.252], [-2.168, 9.198, 3.252], [-6.504, 9.198, 3.252], [-2.168, 3.066, 3.252], [-2.168, 7.665, 5.42], [-6.504, 7.665, 5.42], [-2.168, 1.533, 5.42], [-4.336, 6.132, 5.42], [4.336, 6.132, 5.42], [0.0, 6.132, 5.42], [-4.355, 4.526, 7.534], [0.001, 4.601, 7.568], [-2.208, 9.168, 7.608], [-2.153, 3.054, 7.599], [-4.336, 10.711, 7.578], [-6.505, 9.189, 7.604], [-4.338, 6.076, 9.634], [-0.023, 6.202, 9.673], [-8.608, 6.136, 9.693], [-2.116, 1.529, 9.784], [-6.465, 7.692, 9.795], [-2.241, 7.691, 9.843], [-0.267, 4.897, 11.967], [-4.184, 4.806, 12.028], [-3.443, 7.954, 12.252], [-1.439, 2.324, 12.229], [-4.165, 11.529, 12.322], [-6.492, 8.491, 12.387], [-2.18, 4.388, 13.7], [-4.631, 9.254, 13.917], [0.319, 3.251, 13.926], [3.224, 6.801, 14.059], [-4.003, 6.378, 14.117], [-4.879, 3.468, 14.132], [-6.95, 6.814, 14.145], [0.184, 6.126, 14.155], [-1.796, 7.422, 14.235], [1.419, 8.246, 14.248], [2.256, 4.652, 14.216], [-2.66, 10.542, 14.238], [0.419, 1.322, 15.988], [0.023, 4.614, 16.075], [-2.491, 8.835, 16.029], [-4.804, 7.709, 16.003], [-3.666, 4.231, 16.072], [-4.21, 11.062, 16.03], [-1.536, 2.702, 16.085], [-1.961, 5.906, 16.057], [2.131, 3.215, 16.113], [-5.753, 5.399, 16.085], [0.082, 7.912, 16.246], [1.981, 6.048, 16.259], [-1.952, 7.533, 18.03], [2.427, 4.589, 18.11], [-2.26, 4.294, 18.219], [-6.628, 7.334, 17.998], [-0.081, 5.95, 18.159], [-4.449, 9.065, 17.991], [1.53, 7.978, 18.136], [-2.815, 10.986, 18.024], [-4.982, 3.643, 18.07], [-0.654, 0.681, 18.075], [-4.102, 6.272, 18.022], [0.236, 3.234, 18.176], [1.919, 5.907, 20.125], [-2.418, 8.972, 19.998], [-3.72, 4.275, 20.085], [0.617, 1.208, 20.04], [-1.54, 2.392, 20.136], [-5.878, 5.457, 19.988], [0.082, 7.924, 20.119], [-4.254, 10.989, 20.005], [-2.079, 6.23, 20.084], [-6.419, 9.298, 20.04], [-0.256, 4.567, 20.156], [-4.596, 7.634, 19.967], [-1.909, 7.652, 22.014], [2.384, 4.464, 22.094], [-2.292, 4.264, 22.126], [-6.595, 7.357, 21.906], [-0.114, 5.995, 22.132], [-4.418, 9.012, 21.964], [1.522, 7.917, 22.1], [-2.807, 11.04, 21.987], [-4.991, 3.743, 22.049], [-0.648, 0.572, 22.053], [-4.099, 6.296, 21.947], [0.234, 3.204, 22.104]]}}, {"contact_face": "(001)", "contact_strains_percent": [0.9, -6.2], "area_angstrom2": 79.8, "formula": "Ga40Ru75Sb39Si40", "electron_barrier_eV": 0.35, "hole_barrier_eV": 0.19, "interface_energy_J_per_m2": 1.02, "rough_electron_barriers_at_the_semiconductors_upper_and_lower_faces_from_the_field_in_its_middle_eV": [0.46, 0.24], "k_mesh": [4, 4, 1], "largest_force_eV_per_angstrom": 0.109, "relaxation_settled": true, "thickest_mixed_layer_angstrom": 0.4, "contact_atoms": 115, "contact_atoms_over_3.6_angstrom_from_the_semiconductors": 84, "structure_from_the_learned_potential": {"lattice_angstrom": [[4.336, 6.132, 0.0], [-8.672, 6.132, 0.0], [-2.226, -2.047, 46.69]], "species": ["Ru", "Ru", "Ru", "Ru", "Ru", "Ru", "Ru", "Ru", "Si", "Si", "Si", "Si", "Ru", "Ru", "Ru", "Ru", "Ru", "Si", "Ru", "Ru", "Si", "Ru", "Si", "Si", "Ga", "Ga", "Ru", "Sb", "Sb", "Ga", "Sb", "Sb", "Sb", "Ga", "Ga", "Ga", "Sb", "Ga", "Sb", "Ga", "Sb", "Sb", "Ga", "Sb", "Sb", "Ga", "Ga", "Sb", "Ga", "Sb", "Sb", "Sb", "Ga", "Ga", "Ga", "Sb", "Sb", "Sb", "Ga", "Ga", "Ga", "Sb", "Sb", "Sb", "Ga", "Ga", "Ga", "Sb", "Sb", "Sb", "Ga", "Ga", "Ga", "Sb", "Sb", "Sb", "Ga", "Ga", "Ga", "Sb", "Sb", "Sb", "Ga", "Ga", "Ga", "Ga", "Sb", "Sb", "Ga", "Sb", "Ga", "Sb", "Ga", "Ga", "Ga", "Sb", "Sb", "Sb", "Ga", "Ga", "Sb", "Sb", "Ru", "Ga", "Ga", "Ru", "Si", "Ru", "Si", "Ru", "Si", "Si", "Ru", "Ru", "Ru", "Ru", "Ru", "Ru", "Si", "Si", "Si", "Si", "Ru", "Ru", "Ru", "Ru", "Ru", "Ru", "Ru", "Ru", "Si", "Si", "Si", "Si", "Ru", "Ru", "Ru", "Ru", "Ru", "Ru", "Ru", "Ru", "Si", "Si", "Si", "Si", "Ru", "Ru", "Ru", "Ru", "Ru", "Ru", "Ru", "Ru", "Si", "Si", "Si", "Si", "Ru", "Ru", "Ru", "Ru", "Ru", "Ru", "Ru", "Ru", "Si", "Si", "Si", "Si", "Ru", "Ru", "Ru", "Ru", "Ru", "Ru", "Ru", "Ru", "Si", "Si", "Si", "Si", "Ru", "Ru", "Ru", "Ru", "Ru", "Ru", "Ru", "Ru", "Si", "Si", "Si", "Si"], "cartesian_positions_angstrom": [[-2.214, 6.737, -18.85], [-4.436, 3.617, -18.861], [-0.019, 0.66, -18.736], [2.081, 3.614, -18.721], [-2.414, 1.827, -18.352], [-6.51, 5.218, -18.302], [0.157, 5.444, -18.317], [-4.378, 8.189, -18.275], [-4.266, 5.846, -17.815], [2.433, 5.757, -17.705], [-0.076, 2.975, -17.347], [-2.364, 9.137, -17.498], [-2.109, 4.315, -17.541], [-6.825, 7.71, -16.926], [-0.559, 7.771, -16.941], [-4.391, 10.578, -16.735], [-4.729, 4.258, -16.15], [-2.893, 2.535, -16.144], [-2.949, 6.657, -16.092], [-0.951, 1.048, -16.007], [-0.703, 5.587, -16.069], [1.538, 4.395, -16.0], [-6.829, 5.54, -15.925], [-4.754, 8.395, -15.898], [-1.696, 8.546, -14.847], [1.092, 1.998, -14.667], [-5.391, 6.658, -14.48], [3.49, 5.14, -14.348], [-3.275, 4.933, -14.142], [-1.562, 2.387, -13.959], [0.103, 4.507, -13.753], [-6.645, 7.532, -12.162], [-2.086, 7.92, -12.101], [-4.218, 6.296, -12.016], [-4.432, 12.084, -11.831], [-0.068, 6.254, -11.762], [2.171, 7.597, -11.638], [-6.532, 9.112, -9.87], [-4.306, 4.737, -9.826], [-2.057, 9.234, -9.801], [-4.332, 10.58, -9.723], [0.015, 4.601, -9.709], [-2.182, 3.171, -9.647], [-6.527, 7.646, -7.632], [-2.135, 7.691, -7.62], [-4.354, 12.234, -7.602], [-4.322, 6.167, -7.587], [2.167, 7.671, -7.566], [0.013, 6.14, -7.552], [-4.336, 4.599, -5.42], [-4.336, 10.731, -5.42], [0.0, 4.599, -5.42], [-2.168, 9.198, -5.42], [-6.504, 9.198, -5.42], [-2.168, 3.066, -5.42], [-2.168, 7.665, -3.252], [-6.504, 7.665, -3.252], [-2.168, 1.533, -3.252], [-4.336, 6.132, -3.252], [-4.336, 12.264, -3.252], [0.0, 6.132, -3.252], [-4.336, 4.599, -1.084], [-4.336, 10.731, -1.084], [0.0, 4.599, -1.084], [-2.168, 9.198, -1.084], [-6.504, 9.198, -1.084], [-2.168, 3.066, -1.084], [-2.168, 7.665, 1.084], [-6.504, 7.665, 1.084], [-2.168, 1.533, 1.084], [-4.336, 6.132, 1.084], [4.336, 6.132, 1.084], [0.0, 6.132, 1.084], [-4.336, 4.599, 3.252], [-4.336, 10.731, 3.252], [0.0, 4.599, 3.252], [-2.168, 9.198, 3.252], [-6.504, 9.198, 3.252], [-2.168, 3.066, 3.252], [-2.168, 7.665, 5.42], [-6.504, 7.665, 5.42], [-2.168, 1.533, 5.42], [-4.336, 6.132, 5.42], [4.336, 6.132, 5.42], [0.0, 6.132, 5.42], [2.165, 3.136, 7.513], [-4.351, 10.751, 7.541], [-4.309, 4.505, 7.546], [-2.198, 9.195, 7.621], [-0.006, 4.639, 7.634], [-2.13, 3.001, 7.693], [-6.475, 7.548, 9.521], [4.219, 6.201, 9.652], [-4.301, 5.991, 9.698], [-0.027, 6.25, 9.774], [-2.263, 7.717, 9.897], [-2.198, 1.701, 10.083], [-3.889, 10.545, 11.578], [-1.157, 5.044, 11.662], [-5.736, 8.411, 11.85], [-4.273, 4.571, 12.106], [1.798, 4.832, 12.394], [-2.05, 2.922, 12.486], [0.017, 1.494, 12.665], [-1.813, 7.529, 12.685], [-6.583, 6.154, 12.897], [1.629, 7.354, 13.97], [-2.583, 5.407, 14.014], [-4.722, 7.236, 14.027], [-4.778, 11.453, 14.025], [-0.545, 3.977, 14.059], [-2.583, 10.212, 14.089], [-0.245, 8.923, 14.071], [-6.722, 8.828, 14.106], [1.216, 5.259, 14.917], [-2.783, 8.079, 14.95], [-0.682, 1.893, 15.057], [-5.189, 5.236, 15.186], [-7.341, 6.692, 15.266], [-0.882, 6.751, 15.395], [-3.225, 3.829, 15.713], [-5.514, 10.017, 15.742], [-5.324, 7.71, 16.325], [-1.053, 4.513, 16.335], [-3.271, 10.621, 16.335], [1.133, 7.652, 16.32], [-3.18, 6.073, 16.811], [1.146, 3.019, 16.81], [-1.013, 9.15, 16.805], [3.285, 6.055, 16.832], [-3.145, 8.346, 17.506], [1.186, 5.271, 17.603], [-5.316, 5.285, 17.633], [-0.984, 2.207, 17.565], [-0.809, 6.682, 18.028], [-5.148, 9.754, 18.151], [-2.96, 3.617, 18.123], [-7.328, 6.695, 17.973], [-4.686, 7.167, 18.929], [-0.362, 4.063, 18.935], [-2.548, 10.186, 18.925], [1.797, 7.148, 18.94], [-2.398, 5.533, 19.351], [-6.772, 8.571, 19.339], [-0.254, 8.576, 19.332], [-4.555, 11.666, 19.358], [-2.348, 7.782, 20.156], [1.996, 4.719, 20.184], [-4.513, 4.706, 20.152], [-0.19, 1.639, 20.165], [-0.189, 6.223, 20.662], [-4.503, 9.32, 20.718], [-2.32, 3.192, 20.708], [-6.687, 6.236, 20.623], [-4.581, 7.053, 21.462], [-0.193, 3.962, 21.485], [-2.376, 10.105, 21.469], [1.913, 7.06, 21.476], [-2.558, 5.626, 21.894], [1.799, 2.534, 21.879], [-0.34, 8.659, 21.88], [3.963, 5.63, 21.925], [-2.954, 8.207, 22.77], [1.373, 5.18, 22.804], [-5.151, 5.162, 22.762], [-0.806, 2.056, 22.798], [-0.927, 6.777, 23.197], [-5.314, 9.859, 23.222], [-3.133, 3.731, 23.218], [-7.43, 6.793, 23.225], [-5.319, 7.599, 24.004], [-0.99, 4.502, 23.937], [-3.193, 10.661, 23.981], [1.172, 7.6, 24.055], [-3.161, 6.054, 24.506], [1.179, 2.991, 24.481], [-1.006, 9.134, 24.467], [3.34, 6.057, 24.551], [-3.147, 8.323, 25.291], [1.32, 5.302, 25.435], [-5.3, 5.291, 25.278], [-0.958, 2.085, 25.417], [-0.798, 6.59, 25.702], [-5.186, 9.741, 25.784], [-2.882, 3.643, 25.725], [-7.306, 6.752, 25.784], [-4.706, 7.138, 26.629], [-0.26, 3.997, 26.498], [-2.511, 10.2, 26.542], [1.622, 7.277, 26.907], [-2.346, 5.471, 27.111], [-6.696, 8.572, 27.244], [-0.37, 8.668, 26.767], [-4.447, 11.583, 27.104]]}, "structure_relaxed_in_r2scan": {"lattice_angstrom": [[4.336, 6.132, 0.0], [-8.672, 6.132, 0.0], [-2.245, -2.04, 46.65]], "species": ["Ru", "Ru", "Ru", "Ru", "Ru", "Ru", "Ru", "Ru", "Si", "Si", "Si", "Si", "Ru", "Ru", "Ru", "Ru", "Ru", "Si", "Ru", "Ru", "Si", "Ru", "Si", "Si", "Ga", "Ga", "Ru", "Sb", "Sb", "Ga", "Sb", "Sb", "Sb", "Ga", "Ga", "Ga", "Sb", "Ga", "Sb", "Ga", "Sb", "Sb", "Ga", "Sb", "Sb", "Ga", "Ga", "Sb", "Ga", "Sb", "Sb", "Sb", "Ga", "Ga", "Ga", "Sb", "Sb", "Sb", "Ga", "Ga", "Ga", "Sb", "Sb", "Sb", "Ga", "Ga", "Ga", "Sb", "Sb", "Sb", "Ga", "Ga", "Ga", "Sb", "Sb", "Sb", "Ga", "Ga", "Ga", "Sb", "Sb", "Sb", "Ga", "Ga", "Ga", "Ga", "Sb", "Sb", "Ga", "Sb", "Ga", "Sb", "Ga", "Ga", "Ga", "Sb", "Sb", "Sb", "Ga", "Ga", "Sb", "Sb", "Ru", "Ga", "Ga", "Ru", "Si", "Ru", "Si", "Ru", "Si", "Si", "Ru", "Ru", "Ru", "Ru", "Ru", "Ru", "Si", "Si", "Si", "Si", "Ru", "Ru", "Ru", "Ru", "Ru", "Ru", "Ru", "Ru", "Si", "Si", "Si", "Si", "Ru", "Ru", "Ru", "Ru", "Ru", "Ru", "Ru", "Ru", "Si", "Si", "Si", "Si", "Ru", "Ru", "Ru", "Ru", "Ru", "Ru", "Ru", "Ru", "Si", "Si", "Si", "Si", "Ru", "Ru", "Ru", "Ru", "Ru", "Ru", "Ru", "Ru", "Si", "Si", "Si", "Si", "Ru", "Ru", "Ru", "Ru", "Ru", "Ru", "Ru", "Ru", "Si", "Si", "Si", "Si", "Ru", "Ru", "Ru", "Ru", "Ru", "Ru", "Ru", "Ru", "Si", "Si", "Si", "Si"], "cartesian_positions_angstrom": [[-2.188, 6.751, -18.876], [-4.436, 3.588, -18.885], [-0.021, 0.683, -18.757], [2.06, 3.613, -18.761], [-2.417, 1.817, -18.359], [-6.501, 5.185, -18.298], [0.17, 5.459, -18.327], [-4.344, 8.193, -18.285], [-4.2, 5.795, -17.82], [2.458, 5.738, -17.701], [-0.043, 2.98, -17.349], [-2.313, 9.095, -17.49], [-2.079, 4.297, -17.526], [-6.825, 7.723, -16.943], [-0.524, 7.729, -16.945], [-4.383, 10.564, -16.748], [-4.773, 4.254, -16.133], [-2.915, 2.537, -16.132], [-2.955, 6.665, -16.069], [-0.946, 1.07, -16.017], [-0.71, 5.578, -16.029], [1.543, 4.389, -15.997], [-6.833, 5.534, -15.918], [-4.721, 8.384, -15.9], [-1.719, 8.547, -14.842], [1.118, 2.027, -14.662], [-5.44, 6.703, -14.48], [3.495, 5.163, -14.365], [-3.368, 4.966, -14.106], [-1.545, 2.415, -13.966], [0.107, 4.493, -13.726], [-6.678, 7.498, -12.117], [-2.106, 7.934, -12.086], [-4.267, 6.356, -11.973], [-4.462, 12.074, -11.809], [-0.095, 6.255, -11.738], [2.149, 7.602, -11.654], [-6.547, 9.108, -9.862], [-4.308, 4.74, -9.815], [-2.062, 9.235, -9.786], [-4.347, 10.57, -9.698], [0.005, 4.598, -9.7], [-2.194, 3.158, -9.647], [-6.534, 7.645, -7.63], [-2.135, 7.696, -7.612], [-4.364, 12.233, -7.602], [-4.326, 6.168, -7.587], [2.16, 7.67, -7.562], [0.006, 6.136, -7.551], [-4.336, 4.599, -5.42], [-4.336, 10.731, -5.42], [0.0, 4.599, -5.42], [-2.168, 9.198, -5.42], [-6.504, 9.198, -5.42], [-2.168, 3.066, -5.42], [-2.168, 7.665, -3.252], [-6.504, 7.665, -3.252], [-2.168, 1.533, -3.252], [-4.336, 6.132, -3.252], [-4.336, 12.264, -3.252], [0.0, 6.132, -3.252], [-4.336, 4.599, -1.084], [-4.336, 10.731, -1.084], [0.0, 4.599, -1.084], [-2.168, 9.198, -1.084], [-6.504, 9.198, -1.084], [-2.168, 3.066, -1.084], [-2.168, 7.665, 1.084], [-6.504, 7.665, 1.084], [-2.168, 1.533, 1.084], [-4.336, 6.132, 1.084], [4.336, 6.132, 1.084], [0.0, 6.132, 1.084], [-4.336, 4.599, 3.252], [-4.336, 10.731, 3.252], [0.0, 4.599, 3.252], [-2.168, 9.198, 3.252], [-6.504, 9.198, 3.252], [-2.168, 3.066, 3.252], [-2.168, 7.665, 5.42], [-6.504, 7.665, 5.42], [-2.168, 1.533, 5.42], [-4.336, 6.132, 5.42], [4.336, 6.132, 5.42], [0.0, 6.132, 5.42], [2.166, 3.139, 7.514], [-4.342, 10.755, 7.531], [-4.285, 4.479, 7.525], [-2.201, 9.191, 7.613], [-0.003, 4.65, 7.641], [-2.096, 2.978, 7.698], [-6.468, 7.538, 9.501], [4.228, 6.174, 9.655], [-4.263, 6.031, 9.633], [-0.042, 6.273, 9.792], [-2.257, 7.787, 9.919], [-2.167, 1.689, 10.1], [-3.835, 10.516, 11.562], [-1.116, 5.025, 11.679], [-5.751, 8.413, 11.844], [-4.258, 4.6, 12.055], [1.848, 4.822, 12.437], [-2.033, 2.911, 12.503], [0.025, 1.487, 12.661], [-1.726, 7.466, 12.734], [-6.57, 6.156, 12.922], [1.588, 7.364, 14.016], [-2.645, 5.388, 14.007], [-4.704, 7.198, 14.032], [-4.75, 11.482, 14.051], [-0.577, 4.004, 14.09], [-2.568, 10.208, 14.101], [-0.215, 8.974, 14.026], [-6.732, 8.788, 14.14], [1.203, 5.256, 14.943], [-2.777, 8.077, 14.979], [-0.691, 1.897, 15.057], [-5.202, 5.235, 15.241], [-7.341, 6.686, 15.293], [-0.89, 6.747, 15.404], [-3.273, 3.859, 15.756], [-5.521, 10.028, 15.756], [-5.332, 7.716, 16.347], [-1.083, 4.536, 16.359], [-3.282, 10.629, 16.362], [1.108, 7.669, 16.346], [-3.192, 6.087, 16.889], [1.129, 3.004, 16.817], [-1.033, 9.14, 16.862], [3.295, 6.071, 16.843], [-3.163, 8.354, 17.524], [1.198, 5.257, 17.572], [-5.328, 5.286, 17.649], [-0.99, 2.208, 17.578], [-0.78, 6.672, 18.036], [-5.152, 9.752, 18.158], [-2.95, 3.6, 18.136], [-7.311, 6.687, 17.984], [-4.726, 7.186, 18.948], [-0.37, 4.077, 18.939], [-2.565, 10.199, 18.938], [1.779, 7.145, 18.936], [-2.411, 5.54, 19.332], [-6.82, 8.604, 19.324], [-0.287, 8.602, 19.324], [-4.576, 11.682, 19.343], [-2.34, 7.764, 20.14], [2.015, 4.713, 20.18], [-4.496, 4.704, 20.148], [-0.184, 1.626, 20.156], [-0.164, 6.219, 20.651], [-4.486, 9.312, 20.726], [-2.311, 3.162, 20.708], [-6.676, 6.212, 20.632], [-4.627, 7.082, 21.491], [-0.224, 3.987, 21.477], [-2.393, 10.112, 21.49], [1.874, 7.08, 21.525], [-2.583, 5.644, 21.869], [1.782, 2.548, 21.859], [-0.363, 8.666, 21.874], [3.919, 5.649, 21.911], [-2.939, 8.187, 22.75], [1.372, 5.148, 22.804], [-5.141, 5.157, 22.75], [-0.761, 2.056, 22.782], [-0.901, 6.747, 23.146], [-5.311, 9.849, 23.195], [-3.131, 3.727, 23.171], [-7.397, 6.765, 23.157], [-5.354, 7.615, 23.994], [-1.032, 4.513, 23.902], [-3.217, 10.675, 23.954], [1.161, 7.613, 24.006], [-3.175, 6.065, 24.496], [1.14, 2.988, 24.48], [-1.022, 9.132, 24.435], [3.332, 6.069, 24.516], [-3.144, 8.328, 25.251], [1.358, 5.285, 25.425], [-5.29, 5.269, 25.262], [-0.963, 2.063, 25.406], [-0.744, 6.601, 25.656], [-5.189, 9.755, 25.767], [-2.901, 3.598, 25.684], [-7.31, 6.733, 25.765], [-4.723, 7.161, 26.574], [-0.277, 4.003, 26.45], [-2.522, 10.195, 26.517], [1.576, 7.3, 26.925], [-2.348, 5.471, 26.991], [-6.698, 8.571, 27.244], [-0.422, 8.695, 26.76], [-4.415, 11.553, 27.141]]}}], "notes_on_the_results": {"notes": ["at electron barriers under 0.20 eV the Fermi level is inside r²SCAN's own conduction band, whose electrons may hold the barrier up", "the search could add or remove atoms at the chemical potentials given, as if from a reservoir, and the interface energy includes what that gained; had the two crystals been their only source, with pure elements left over, the same cells would give 1.09 J/m², or less if those elements reacted in turn", "the calculated gap is 0.2 to 0.4 eV narrower than the measured one"]}, "run_times": ["structure search with the learned potential PET-MAD, 2 runs (156 to 194 atoms): 656 to 805 s each on 16 vCPUs (Intel Xeon).", "r²SCAN relaxation in our DFT code, 2 runs (156 to 194 atoms): 397 to 445 s each on 16 vCPUs (AMD EPYC, Intel Xeon).", "r²SCAN single point in our DFT code (156 atoms): 697 s on 60 vCPUs (Intel Xeon).", "r²SCAN single point in our DFT code (194 atoms): 329 s on 60 vCPUs (Intel Xeon)."]}